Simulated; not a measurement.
{"formula": "CN3SO2F3", "space_group": "P2_1/c", "property": "effective masses", "method": {"name": "r²SCAN+rVV10 without spin–orbit coupling or phonons, as the bare bands' conductivity masses, averaged over each edge's carriers at 300 K", "program": "The DFT code and BoltzTraP2 26.3.1"}, "notes": ["A carrier's mass is the harmonic mean over directions.", "The distance to the next band is the least at one k-point, among the states within 0.1 eV of the edge.", "Coordinates of k are in the reciprocal axes of the conventional cell.", "The remaining notes are on the crystal's structure and ground state.", "In a crystal of molecules, the gap in r²SCAN+rVV10 was typically 35 to 45% narrower than by G₀W₀ in our tests."], "structure": {"cell": {"a": 5.077, "b": 16.397, "c": 6.743, "beta": 106.18}, "sites": [["C", "4e", 0.0933, 0.0809, 0.2298], ["N", "4e", 0.2968, 0.1982, 0.5204], ["N", "4e", 0.4145, 0.1608, 0.6823], ["N", "4e", 0.4639, 0.6323, 0.6698], ["S", "4e", 0.009, 0.6582, 0.1024], ["O", "4e", 0.1224, 0.6129, 0.9648], ["O", "4e", 0.1533, 0.721, 0.2346], ["F", "4e", 0.1145, 0.5295, 0.3378], ["F", "4e", 0.1509, 0.1174, 0.072], ["F", "4e", 0.3122, 0.0404, 0.3394]], "relaxed_in": "r²SCAN+rVV10", "starting_structure": "a measured one from the Crystallography Open Database"}, "values": {"electron_mass_mₑ": 9.5, "electron_masses_by_direction_mₑ": {"along [101]": 5.3, "along b": 14, "at 17° from [10−1]": 19}, "electron_density_of_states_mass_mₑ": 10, "effective_density_of_conduction_states_at_300_K_per_cm3": 8.4e+20, "conduction_bottom_at": "near k = (0.19, 0, −0.53)", "distance_to_the_next_conduction_band_eV": 0.0, "hole_mass_mₑ": 13, "hole_masses_by_direction_mₑ": {"at 3° from c": 8.6, "along b": 13, "at 3° from the normal to the bc plane": 25}, "hole_density_of_states_mass_mₑ": 12, "effective_density_of_valence_states_at_300_K_per_cm3": 1.1e+21, "valence_top_at": "near k = (0.35, 0, −0.15)", "distance_to_the_next_valence_band_eV": 0.0}, "ground_state": {"method": "r²SCAN+rVV10", "program": "dft", "energy_above_hull_meV_per_atom": 380, "magnetic_order": "none"}, "notes_on_the_results": {"notes": ["The remaining notes are on the crystal's structure and ground state.", "Its volume ends 7% smaller than in the measured structure from which it began. The calculation leaves out thermal and zero-point expansion."], "on_the_method": {"known_error": "We have no test on crystals of molecules or on bands as narrow as its electrons' and holes', whose masses depend strongly on the functional, and whose real carriers often hop as small polarons."}}, "run_times": {"this_property": ["r²SCAN+rVV10 single point with band energies, 6 runs (40 atoms, 20 k-points): from 10 s (bands at 39 k-points) to 50 s (bands at 320 k-points) on 16 vCPUs, summing to 3.2 min.", "BoltzTraP2, band interpolation and Boltzmann transport (40 atoms, 12 bands, 448 irreducible k-points): 5 s on 4 vCPUs (AMD EPYC).", "Together these used 51 vCPU-minutes."]}}